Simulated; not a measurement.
{"formula": "LiGeTe2", "space_group": "P-1", "property": "effective masses", "method": {"name": "r²SCAN+rVV10 without spin–orbit coupling or phonons, as the bare bands' conductivity masses, averaged over each edge's carriers at 300 K", "program": "The DFT code and BoltzTraP2 26.3.1", "known_error": "In our tests against HSE06 with spin–orbit coupling, r²SCAN's mean masses were 8% off for the electrons of 12 semiconductors and 13% off for the holes of nine, which were mostly too light."}, "notes": ["A carrier's mass is the harmonic mean over directions.", "The distance to the next band is the least at one k-point, among the states within 0.1 eV of the edge.", "Spin–orbit coupling on its heavy atoms can change the masses markedly.", "Coordinates of k are in the reciprocal axes of the conventional cell.", "The remaining notes are on the crystal's structure and ground state.", "Without spin–orbit coupling, a narrow gap in r²SCAN+rVV10 of a compound of Sb, Te, Hg or Tl can be too wide as well as too narrow."], "values": {"electron_mass_mₑ": 0.34, "electron_masses_by_direction_mₑ": {"at 22° from a": 0.24, "at 16° from [1−1−1]": 0.38, "at 22° from the normal to the ac plane": 0.51}, "electron_density_of_states_mass_mₑ": 0.34, "effective_density_of_conduction_states_at_300_K_per_cm3": 5.1e+18, "conduction_bottom_at": "zone-boundary point k = (0.5, 0.5, 0)", "distance_to_the_next_conduction_band_eV": 0.57, "hole_mass_mₑ": 0.7, "hole_masses_by_direction_mₑ": {"at 2° from [01−1]": 0.28, "at 2° from the normal to the bc plane": 1.5, "at 14° from [011]": 9.5}, "hole_density_of_states_mass_mₑ": 1.8, "effective_density_of_valence_states_at_300_K_per_cm3": 5.9e+19, "valence_top_at": "Γ", "distance_to_the_next_valence_band_eV": 0.03}, "structure": {"cell": {"a": 7.262, "b": 9.113, "c": 11.342, "alpha": 75.89, "beta": 77.15, "gamma": 70.77}, "sites": [["Li", "1a", 0, 0, 0], ["Li", "1f", 0.5, 0, 0.5], ["Li", "2i", 0.0149, 0.3498, 0.6889], ["Li", "2i", 0.4704, 0.321, 0.1785], ["Ge", "2i", 0.039, 0.0398, 0.2928], ["Ge", "2i", 0.0487, 0.742, 0.5975], ["Ge", "2i", 0.066, 0.6105, 0.95], ["Te", "2i", 0.2435, 0.3332, 0.4273], ["Te", "2i", 0.2499, 0.1501, 0.092], ["Te", "2i", 0.2556, 0.0126, 0.7531], ["Te", "2i", 0.2656, 0.6668, 0.0811], ["Te", "2i", 0.2742, 0.5199, 0.7431], ["Te", "2i", 0.3003, 0.8018, 0.4005]], "relaxed_in": "r²SCAN+rVV10", "starting_structure": "a calculated one from the Materials Project"}, "ground_state": {"method": "r²SCAN+rVV10", "program": "dft", "energy_above_hull_meV_per_atom": 0, "magnetic_order": "none"}, "run_times": {"this_property": ["r²SCAN+rVV10 single point with band energies, 7 runs (24 atoms, 48 k-points): from 20 s (bands at 1 k-point) to 86 s (bands at 320 k-points) on 16 vCPUs (AMD EPYC), summing to 7.2 min.", "BoltzTraP2, band interpolation and Boltzmann transport (24 atoms, 5 bands, 756 irreducible k-points): 24 s on 4 vCPUs (Intel Xeon).", "Together these used 2.0 vCPU-hours."]}}